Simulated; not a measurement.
{"formula": "Ca3RuIn3Sn2", "space_group": "P-62m", "property": "Mössbauer parameters", "of": {"nucleus": "119Sn"}, "method": {"name": "r²SCAN", "program": "dft", "known_error": "In our tests its isomer shifts missed 27 measured ones by 0.12 mm/s on average, and its splittings were typically a quarter off, and too large for tin(II)."}, "notes": ["The parameters are for atoms at rest. Velocities are for the γ ray of 23.87 keV. The splitting has the sign of eQVzz, for the excited level's tabulated quadrupole moment Q of −132 mb (Stone, IAEA, INDC(NDS)-0833, 2021).", "The hyperfine field rests on the calculated magnetic order, leaves out its orbital and dipolar parts, and isn't given as a value. At Sb in Pd₂MnSb it was 15% too large (Phys. Rev. C 13, OSTI 7362589).", "The isomer shift is against CaSnO₃ or SnO₂, from the density at the nucleus by a straight line that is fitted to the measured shifts of 27 sites. How well it ranks similar crystals hasn't been tested.", "Spin–orbit coupling is left out, which can move the gradients at and beside In and Sn. In our tests it moved some heavy elements' by next to nothing, and Bi's in Bi₂Se₃ by over half.", "The gradients are those of the magnetic state, whose order, uneven filling of the orbitals or slight distortion can give a site a gradient or an asymmetry that the structure's symmetry forbids.", "The remaining notes are on the crystal's structure and ground state.", "The magnetic orders were compared without spin–orbit coupling, which is strong on Ru, and can change which is lowest."], "caution": "The crystal's structure or ground state is in some doubt; see the notes after the results.", "values": {"sites": {"Sn": {"isomer_shift_mm_per_s": 2.04, "quadrupole_splitting_mm_per_s": 0.82, "Vzz_1e21_V_per_m2": -9.85, "asymmetry": 0.01, "Vzz_axis": "along c", "contact_hyperfine_field_T": null}}}, "structure": {"cell": {"a": 7.8, "c": 4.302}, "sites": [["Ca", "3f", 0.3948, 0, 0], ["Ru", "1a", 0, 0, 0], ["In", "3g", 0.7658, 0, 0.5], ["Sn", "2d", "1/3", "2/3", 0.5]], "relaxed_in": "r²SCAN", "starting_structure": "a calculated one from the Alexandria database"}, "ground_state": {"method": "r²SCAN", "program": "dft", "energy_above_hull_meV_per_atom": 98, "magnetic_order": "antiferromagnetic", "kind_of_order_is_decided_in_this_method": false}, "notes_on_the_results": {"notes": ["At Sn the calculation gives a contact hyperfine field of size 0.2 T.", "By Löwdin's projections, Sn's valence shell holds 1.37 s and 3.10 p electrons, of which the p orbital along the axis of Vzz holds 1.16 electrons, and the two across it 0.97 each on average. These counts move charge from anions to cations, so they compare only between sites with like neighbours, and to about 0.03 electron. In our tests an imbalance of under 0.2 electron followed the gradient poorly. In a few test crystals an s electron was worth about +3.6 mm/s of shift, and a p electron −0.4.", "The remaining notes are on the crystal's structure and ground state.", "The magnetic order is undecided, since the lowest states are too close to rank with confidence. DFT often gives a metal weak moments that the real one lacks, so this one's may not be real."]}, "run_times": {"this_property": ["r²SCAN single point with electric field gradients, 2 runs (18 atoms, spin-polarised): 85 s (210 k-points) and 2.5 min (416 k-points) on 16 vCPUs (AMD EPYC).", "r²SCAN single point (18 atoms, 288 k-points, spin-polarised): 2.8 min on 16 vCPUs (AMD EPYC).", "Together these used 1.8 vCPU-hours."]}}